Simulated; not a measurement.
{"formula": "Ti2AgZn", "space_group": "P4mm", "property": "electric field gradients and quadrupole couplings", "method": {"name": "r²SCAN", "program": "dft", "known_error": "In our tests on 74 crystals, 83 quadrupole couplings of various elements lay typically 10% from the measured ones, and within 25% four times in five, though small ones can be far off."}, "notes": ["The gradients are for atoms at rest. Vzz is the tensor's principal value of largest size. A coupling is the size of eQVzz/h, for the isotope's tabulated quadrupole moment Q (Stone, IAEA, INDC(NDS)-0833, 2021). A site's number counts its element's sites in the structure's order."], "caution": "Some of these results are doubtful; see the notes after them.", "values": {"sites": {"Ti1": {"Vzz_1e21_V_per_m2": 0.08, "asymmetry": 0.0, "isotope": "49Ti", "quadrupole_coupling_size_MHz": 0.46, "highest_NQR_line_MHz": 0.099}, "Ti2": {"Vzz_1e21_V_per_m2": -0.13, "asymmetry": 0.0, "isotope": "49Ti", "quadrupole_coupling_size_MHz": 0.799, "highest_NQR_line_MHz": 0.171}, "Ag": {"Vzz_1e21_V_per_m2": -1.0, "asymmetry": 0.0}, "Zn": {"Vzz_1e21_V_per_m2": -0.56, "asymmetry": 0.0, "Vzz_axis": "along c", "isotope": "67Zn", "quadrupole_coupling_size_MHz": 1.66, "highest_NQR_line_MHz": 0.498}}}, "structure": {"cell": {"a": 2.909, "c": 7.702}, "sites": [["Ti", "1a", 0, 0, 0], ["Ti", "1b", 0.5, 0.5, 0.2503], ["Ag", "1a", 0, 0, 0.5206], ["Zn", "1b", 0.5, 0.5, 0.7524]], "relaxed_in": "r²SCAN", "starting_structure": "a calculated one from the Alexandria database"}, "ground_state": {"method": "r²SCAN", "program": "dft", "energy_above_hull_meV_per_atom": 53, "magnetic_order": "none"}, "notes_on_the_results": {"notes": ["At Ti1, Ti2 and Ag, a coarser mesh of k-points may change the gradient by up to a quarter, or by 0.04 × 10²¹ V/m² where it is small."]}, "run_times": {"this_property": ["r²SCAN single point with electric field gradients (4 atoms, 15,680 k-points): 29 s on 16 vCPUs (AMD EPYC).", "r²SCAN single point with electric field gradients (4 atoms, 6,174 k-points): 46 s on 4 vCPUs (AMD EPYC).", "Together these used 11 vCPU-minutes."]}}